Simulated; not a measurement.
{"material": "amorphous SiO₂/largely crystalline HfO₂ with an oxide layer of 75% Sn and 25% Sr", "family": "dipole layers between amorphous silica and largely crystalline hafnia", "design": {"dopant": "Sr", "codopant": "Sn", "share": 75}, "added_cations_1e14_per_cm2": {"Sn": 5.44, "Sr": 1.81}, "method": "Learned potentials made this structure. NEP89 quenched the two films, and PET-MAD relaxed them, and then, with every mass set to 25 u, melted the middle of the stack at 5000 K, held it at 3200 K for 4.5 ps, cooled it to 1400 K in 9 ps and then to 100 K, and relaxed it. r²SCAN at 500 eV (PAW, Γ point, dipole correction) then relaxed it for up to 12 steps, towards 0.12 eV/Å. Atoms tagged 0 stayed where the potentials put them, and those tagged 2 moved as one body. The undoped stacks' and crystalline oxides' values were calculated beforehand in the DFT code, with the same PAW files. A threshold shift is the vacuum step of a blank, which is the same stack with a layer of HfO₂, less this stack's.", "check_against_measurements": "This method missed its check: for six elements, differences between mean shifts were 0.32 V off, where 0.25 was allowed and predicting no change gives 0.44. That supports a large change's direction, and not its size. The other quantities are unchecked. No measured shift was compared for Sn. Measured with Sr alone, in other stacks: the most negative of five caps of unknown dose (Kirsch et al., Applied Physics Letters, 2008), whose shifts were 0.25 to 0.6 V in size (Sivasubramani et al., VLSI Symposium 2007).", "limits": "There is no silicon channel, gate metal or fixed charge, and the layer was put at the interface by hand. The potentials have no explicit long-range electrostatics. PET-MAD's energies favour large dipoles more than r²SCAN's do, so it probably exaggerates differences between layers. The slab's free faces can set its gap. The melt's height is fixed by an assumed volume for each oxide, which the added thickness mostly repeats.", "note": "This is one small glass. Its step scatters from glass to glass by 0.6 to 1.2 V, depending on the layer, so only the mean of many is a prediction. A state's shares are as the DFT code divides it among the atoms, and another division would give other shares.", "zero_of_the_shifts": "The blank only adds HfO₂ to HfO₂, which should shift nothing, yet its vacuum step lies 0.26 ± 0.05 V from that of the stack with no layer, for an unknown cause. So the zero of these shifts is unsure by about that much, and those from the blank were mostly more negative than the measured ones.", "threshold_shift_of_all_cells_V": {"mean": -0.288, "standard_error": 0.073, "cells": 123, "mean_from_the_stack_with_no_layer": -0.022}, "r2SCAN": {"vacuum_step_hafnia_less_silica_eV": 1.408, "slab_gap_eV": 1.69, "highest_filled_state_shares": {"Si": 0.0, "O": 0.96, "Hf": 0.04, "Sn": 0.0, "Sr": 0.0}, "lowest_empty_state_shares": {"Si": 0.09, "O": 0.59, "Hf": 0.01, "Sn": 0.31, "Sr": 0.01}, "threshold_shift_V": -3.035, "largest_force_left_eV_per_angstrom": 0.467, "dopants": {"Sn": {"effective_coordination_number": 5.09, "oxygen_bond_angstrom": 2.042, "share_of_its_oxygens_on_Si": 0.46, "share_of_its_oxygens_on_Hf": 0.54}, "Sr": {"effective_coordination_number": 6.12, "oxygen_bond_angstrom": 2.595, "share_of_its_oxygens_on_Si": 0.67, "share_of_its_oxygens_on_Hf": 0.27}}, "Si_O_Si_bridges": 39, "oxygens_on_one_Si": 18, "O_O_bonds": 0}, "structure_from_the_learned_potentials": {"cell_angstrom": [10.5, 10.5, 29.0], "elements": "Si Si O O Si O O Si O Si Si Si O O O O Si Si O O O O Si O O O O O Si O Si O O O O O Si O Si O Si O O O O O O O O O Si O Si Si Si Si O Si O O O O O Si Si O O O O O O Si O O O O O O Hf O O O O O Hf O O Hf O Hf O O Hf O O O Hf Hf O Hf Hf O O Hf O O O O Hf Hf O Hf Hf Hf O O O O Hf O O O O O O O Hf O Hf Hf O O Hf O O O O Hf Hf Hf O Hf O O O O O Sn Sn O Sn O Sn O O O Sr O O O O Sn Sr O Sn O", "tags": "1001111011100101110100101010010110101001110001111110100011100001001110101122122121122222211111211212222112122221212111122211111121222121212111221111111111111111111111", "positions_angstrom": [[4.882, 5.803, 15.303], [10.06, 7.42, 6.235], [2.42, 7.739, 7.374], [3.299, 8.263, 9.769], [7.174, 3.887, 14.534], [0.774, 3.437, 9.406], [5.25, 4.998, 12.275], [6.4, 3.985, 6.782], [5.649, 8.119, 10.467], [4.124, 9.742, 13.713], [6.821, 5.094, 11.855], [7.18, 6.887, 5.929], [9.618, 8.591, 7.287], [7.71, 8.313, 15.835], [2.889, 2.609, 8.298], [0.471, 9.721, 9.771], [0.124, 4.19, 10.683], [7.872, 3.663, 9.487], [6.654, 5.325, 5.839], [0.798, 5.551, 11.043], [2.307, 5.9, 5.578], [6.117, 7.909, 5.198], [3.849, 4.892, 11.483], [0.992, 3.598, 6.772], [4.064, 4.302, 9.959], [8.722, 7.001, 5.369], [9.349, 8.556, 11.328], [6.251, 1.048, 8.346], [8.091, 9.01, 7.652], [8.166, 2.036, 9.546], [3.432, 8.661, 8.224], [2.248, 0.966, 10.571], [8.27, 4.092, 15.715], [0.709, 1.144, 8.219], [9.151, 4.449, 10.035], [4.889, 4.062, 7.351], [1.415, 3.66, 13.14], [2.571, 5.163, 8.052], [4.986, 8.916, 5.823], [6.981, 0.117, 11.074], [1.639, 0.264, 9.26], [1.742, 2.213, 13.934], [0.806, 8.001, 5.331], [0.138, 6.085, 6.996], [6.625, 2.439, 6.2], [5.381, 9.607, 14.79], [6.772, 4.035, 10.592], [5.814, 6.98, 14.644], [7.442, 6.514, 11.491], [10.43, 0.462, 12.279], [4.207, 7.868, 11.126], [2.778, 10.134, 8.216], [0.081, 9.576, 11.41], [1.266, 2.675, 8.107], [3.678, 4.028, 8.418], [6.469, 0.862, 6.721], [2.793, 4.032, 12.34], [6.58, 8.39, 14.72], [1.492, 9.04, 11.98], [7.447, 4.266, 7.981], [7.717, 10.283, 6.665], [4.834, 8.659, 7.43], [3.55, 8.438, 5.137], [7.3, 0.643, 9.583], [1.484, 5.181, 6.826], [7.299, 7.582, 7.415], [0.263, 3.266, 12.036], [7.978, 9.668, 9.102], [7.657, 4.562, 13.146], [5.354, 0.035, 5.796], [3.452, 6.453, 11.318], [2.321, 7.546, 5.759], [4.33, 9.227, 19.263], [3.368, 0.867, 16.615], [3.677, 4.337, 23.812], [6.122, 7.831, 23.86], [10.226, 0.815, 19.338], [6.442, 6.079, 22.048], [7.559, 0.832, 22.328], [2.597, 9.793, 14.344], [3.721, 6.076, 21.852], [0.912, 7.617, 15.532], [6.17, 7.847, 18.196], [8.976, 9.579, 21.851], [7.559, 4.33, 22.334], [8.93, 7.832, 23.809], [3.676, 0.832, 23.803], [2.31, 7.828, 22.33], [6.117, 0.827, 23.853], [4.115, 7.555, 18.083], [7.304, 0.787, 20.315], [7.975, 2.424, 18.059], [0.492, 9.325, 19.57], [8.265, 0.663, 15.704], [8.924, 0.834, 23.804], [7.285, 7.887, 20.308], [1.649, 5.812, 15.734], [10.224, 6.079, 23.437], [1.898, 9.668, 18.212], [2.31, 4.331, 22.334], [4.975, 9.577, 23.431], [6.441, 2.582, 22.046], [1.196, 9.58, 22.05], [9.09, 4.255, 17.536], [5.23, 3.414, 18.371], [6.121, 4.326, 23.863], [2.147, 4.425, 19.994], [8.969, 2.585, 21.852], [4.973, 6.078, 23.439], [2.307, 0.831, 22.332], [3.72, 2.587, 21.853], [3.557, 4.426, 18.335], [7.562, 7.829, 22.333], [6.619, 2.508, 19.507], [1.191, 6.079, 22.042], [10.098, 9.282, 17.431], [6.876, 2.31, 14.225], [3.47, 8.436, 16.499], [0.798, 2.548, 19.611], [8.928, 4.337, 23.809], [3.723, 9.577, 21.847], [1.19, 2.58, 22.042], [0.616, 0.613, 16.016], [2.384, 6.253, 17.979], [4.645, 5.933, 19.42], [1.693, 7.764, 20.191], [1.691, 9.277, 16.145], [2.118, 0.791, 20.268], [10.223, 9.579, 23.439], [6.587, 6.153, 19.577], [0.872, 7.827, 23.859], [0.866, 0.831, 23.861], [4.972, 2.58, 23.438], [0.047, 2.642, 17.415], [0.871, 4.327, 23.86], [7.224, 4.326, 20.196], [3.68, 7.83, 23.802], [6.34, 9.617, 19.583], [10.221, 2.58, 23.436], [0.796, 6.023, 19.296], [2.628, 3.99, 16.463], [9.383, 0.746, 17.329], [6.446, 9.578, 22.04], [8.97, 6.082, 21.851], [2.469, 2.433, 18.436], [0.128, 5.51, 17.277], [4.738, 5.852, 16.926], [8.237, 0.816, 13.671], [8.421, 8.015, 17.658], [9.875, 7.596, 19.19], [1.833, 2.18, 16.257], [3.391, 5.961, 14.737], [7.354, 8.509, 11.407], [10.128, 4.243, 19.489], [4.031, 0.65, 12.908], [7.334, 8.922, 13.362], [5.825, 1.394, 16.269], [5.706, 4.407, 15.044], [0.915, 4.665, 14.285], [7.785, 9.902, 18.195], [7.988, 5.977, 18.039], [3.38, 0.501, 18.699], [0.967, 7.255, 9.722], [5.359, 0.919, 18.781], [2.028, 0.561, 12.579], [4.242, 8.576, 12.576]]}, "structure_after_r2SCAN": {"cell_angstrom": [10.5, 10.5, 29.0], "elements": "Si Si O O Si O O Si O Si Si Si O O O O Si Si O O O O Si O O O O O Si O Si O O O O O Si O Si O Si O O O O O O O O O Si O Si Si Si Si O Si O O O O O Si Si O O O O O O Si O O O O O O Hf O O O O O Hf O O Hf O Hf O O Hf O O O Hf Hf O Hf Hf O O Hf O O O O Hf Hf O Hf Hf Hf O O O O Hf O O O O O O O Hf O Hf Hf O O Hf O O O O Hf Hf Hf O Hf O O O O O Sn Sn O Sn O Sn O O O Sr O O O O Sn Sr O Sn O", "tags": "1001111011100101110100101010010110101001110001111110100011100001001110101122122121122222211111211212222112122221212111122211111121222121212111221111111111111111111111", "positions_angstrom": [[4.954, 5.315, 14.745], [10.06, 7.42, 6.235], [2.42, 7.739, 7.374], [3.256, 8.277, 9.78], [7.34, 3.515, 14.04], [0.774, 3.522, 9.348], [5.275, 4.878, 12.116], [6.4, 3.985, 6.782], [5.614, 8.024, 10.241], [4.241, 9.353, 13.665], [6.808, 4.855, 11.595], [7.18, 6.887, 5.929], [9.618, 8.591, 7.287], [7.957, 7.734, 15.3], [2.889, 2.609, 8.298], [0.413, 9.658, 9.686], [0.04, 4.079, 10.683], [7.888, 3.512, 9.39], [6.654, 5.325, 5.839], [0.639, 5.417, 11.208], [2.307, 5.9, 5.578], [6.117, 7.909, 5.198], [3.826, 4.744, 11.428], [0.992, 3.598, 6.772], [4.165, 4.246, 9.901], [8.722, 7.001, 5.369], [9.332, 8.246, 11.025], [6.251, 1.048, 8.346], [8.091, 9.01, 7.652], [8.301, 1.907, 9.378], [3.432, 8.661, 8.224], [2.21, 0.849, 10.563], [8.384, 3.492, 15.238], [0.709, 1.144, 8.219], [9.091, 4.342, 10.002], [4.889, 4.062, 7.351], [1.418, 3.371, 12.905], [2.571, 5.163, 8.052], [4.986, 8.916, 5.823], [6.979, 0.149, 11.09], [1.596, 0.204, 9.221], [1.802, 1.868, 13.583], [0.806, 8.001, 5.331], [0.138, 6.085, 6.996], [6.625, 2.439, 6.2], [5.448, 9.092, 14.737], [6.729, 3.644, 10.486], [5.921, 6.553, 14.192], [7.343, 6.223, 10.96], [9.619, 0.259, 12.002], [4.225, 7.672, 10.987], [2.778, 10.134, 8.216], [-0.185, 9.519, 11.243], [1.266, 2.675, 8.107], [3.678, 4.028, 8.418], [6.469, 0.862, 6.721], [2.761, 3.702, 12.012], [6.662, 7.951, 14.443], [1.177, 9.136, 12.021], [7.447, 4.266, 7.981], [7.717, 10.283, 6.665], [4.834, 8.659, 7.43], [3.55, 8.438, 5.137], [7.297, 0.633, 9.574], [1.484, 5.181, 6.826], [7.299, 7.582, 7.415], [0.206, 2.974, 11.861], [7.867, 9.587, 9.134], [7.777, 4.517, 12.836], [5.354, 0.035, 5.796], [3.38, 6.29, 11.117], [2.321, 7.546, 5.759], [4.356, 8.782, 18.537], [3.494, 0.542, 16.041], [3.848, 3.803, 23.136], [6.293, 7.297, 23.183], [10.261, 0.3, 18.708], [6.613, 5.545, 21.371], [7.73, 0.297, 21.651], [2.667, 9.407, 14.074], [3.892, 5.542, 21.175], [0.668, 7.073, 14.913], [6.123, 7.319, 17.583], [9.147, 9.045, 21.174], [7.73, 3.796, 21.657], [9.101, 7.297, 23.132], [3.847, 0.298, 23.126], [2.481, 7.294, 21.653], [6.288, 0.293, 23.176], [4.064, 7.025, 17.581], [7.414, 0.246, 19.649], [7.994, 1.884, 17.476], [0.684, 8.899, 19.139], [8.171, 0.247, 15.02], [9.094, 0.299, 23.128], [7.432, 7.387, 19.605], [1.917, 5.587, 15.402], [10.395, 5.545, 22.76], [1.929, 9.199, 17.578], [2.481, 3.796, 21.657], [5.146, 9.043, 22.755], [6.612, 2.047, 21.369], [1.367, 9.046, 21.373], [9.202, 3.801, 17.079], [5.3, 2.924, 17.797], [6.292, 3.792, 23.187], [2.208, 3.87, 19.461], [9.14, 2.05, 21.175], [5.144, 5.544, 22.763], [2.478, 0.297, 21.656], [3.891, 2.053, 21.176], [3.587, 3.88, 17.83], [7.733, 7.295, 21.657], [6.677, 1.985, 18.98], [1.362, 5.544, 21.366], [10.094, 8.82, 16.778], [7.014, 2.048, 13.346], [3.036, 7.45, 15.89], [0.791, 2.029, 19.144], [9.099, 3.803, 23.133], [3.894, 9.043, 21.17], [1.361, 2.046, 21.366], [0.603, 0.186, 15.45], [2.416, 5.651, 17.543], [4.679, 5.444, 18.811], [1.948, 7.282, 19.539], [1.409, 8.712, 15.635], [2.149, 0.176, 19.624], [10.394, 9.044, 22.762], [6.624, 5.655, 18.969], [1.043, 7.293, 23.183], [1.037, 0.297, 23.184], [5.143, 2.046, 22.762], [0.052, 2.165, 16.885], [1.042, 3.793, 23.183], [7.341, 3.83, 19.512], [3.85, 7.296, 23.125], [6.372, 9.113, 18.948], [10.392, 2.046, 22.76], [0.864, 5.532, 18.872], [2.728, 3.522, 15.965], [9.343, 0.282, 16.751], [6.617, 9.044, 21.363], [9.14, 5.547, 21.174], [2.458, 1.925, 17.923], [0.199, 5.061, 16.835], [4.675, 5.36, 16.336], [7.944, 0.336, 13.078], [8.558, 7.514, 17.194], [10.062, 7.188, 18.68], [1.835, 1.751, 15.836], [3.517, 5.424, 14.038], [7.364, 8.161, 11.094], [10.172, 3.726, 18.997], [4.293, 0.285, 12.868], [7.246, 8.765, 13.012], [5.812, 1.418, 15.793], [5.842, 3.914, 14.596], [0.998, 4.298, 14.097], [7.805, 9.389, 17.546], [8.079, 5.528, 17.483], [3.436, 0.035, 18.048], [1.023, 7.083, 9.874], [5.406, 0.457, 18.237], [2.297, 0.278, 12.491], [4.323, 8.245, 12.465]]}, "run_times": ["melt and quench of 2 cells with the learned potential PET-MAD, 64 runs (166 atoms): 2,169 to 5,450 s each on 4 vCPUs (AMD EPYC, Intel Xeon).", "r²SCAN relaxation, 127 runs (166 atoms): 110 to 1,096 s each on 16 vCPUs (AMD EPYC, Intel Xeon).", "HSE06 single point, 4 runs (166 atoms): 696 to 1,161 s each on 16 vCPUs (Intel Xeon)."]}